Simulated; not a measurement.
{"formula": "Cd3BeS4", "space_group": "P-43m", "property": "infrared spectrum", "method": {"name": "r²SCAN, from the harmonic vibrations at Γ and the Born charges", "program": "dft", "known_error": "In our tests of r²SCAN on 200 measured infrared and Raman lines of 41 crystals, half of the frequencies were within 1.6% and nine in ten within 7%, soft ones worst, but no intensity was compared with a measurement."}, "notes": ["By symmetry, the optical modes are A1 + E, seen in Raman spectra alone; 4T2, seen in both Raman and infrared spectra; and 2T1, seen in neither.", "Only a few kinds of bond are examined in naming a mode's motion, so it may also stretch others.", "The lines are at their harmonic, transverse frequencies. Stability away from Γ wasn't calculated. Intensities are areas, averaged over directions and for a mole of the formula as it's written. A relative one has the largest as 100, and is null where symmetry forbids the line. Only the main shares of the kinetic energy are given.", "The remaining notes are on the crystal's structure and ground state.", "The gap in r²SCAN is typically 20 to 30% too narrow, by our tests."], "values": {"infrared_active_lines": 4, "strongest_line_cm-1": 454, "its_intensity_km_per_mol": 1820, "total_intensity_km_per_mol": 3094, "highest_polar_longitudinal_frequency_cm-1": 492, "lines": [{"frequency_cm-1": 57, "symmetry": "T1", "relative_intensity": null, "raman_active": false, "kinetic_energy": "Cd 86%"}, {"frequency_cm-1": 88, "symmetry": "T2", "relative_intensity": 1, "raman_active": true, "kinetic_energy": "Cd 83%"}, {"frequency_cm-1": 213, "symmetry": "T2", "relative_intensity": 61, "raman_active": true, "kinetic_energy": "S 58%, Cd 38%", "motion": "shifts BeS₄ groups"}, {"frequency_cm-1": 267, "symmetry": "T2", "relative_intensity": 8, "raman_active": true, "kinetic_energy": "S 91%", "motion": "bends BeS₄ groups"}, {"frequency_cm-1": 284, "symmetry": "T1", "relative_intensity": null, "raman_active": false, "kinetic_energy": "S 86%", "motion": "turns BeS₄ groups"}, {"frequency_cm-1": 303, "symmetry": "E", "relative_intensity": null, "raman_active": true, "kinetic_energy": "S 100%", "motion": "bends BeS₄ groups"}, {"frequency_cm-1": 312, "symmetry": "A1", "relative_intensity": null, "raman_active": true, "kinetic_energy": "S 100%", "motion": "stretches Be–S symmetrically"}, {"frequency_cm-1": 454, "symmetry": "T2", "relative_intensity": 100, "raman_active": true, "kinetic_energy": "Be 89%", "motion": "stretches Be–S antisymmetrically"}]}, "structure": {"cell": {"a": 5.616}, "sites": [["Cd", "3c", 0, 0.5, 0.5], ["Be", "1a", 0, 0, 0], ["S", "4e", 0.2216, 0.2216, 0.2216]], "relaxed_in": "r²SCAN", "starting_structure": "a calculated one from the Alexandria database"}, "ground_state": {"method": "r²SCAN", "program": "dft", "energy_above_hull_meV_per_atom": 51, "magnetic_order": "none"}, "notes_on_the_results": {"notes": ["The Born charges, as means over directions and each element's atoms, are 2.16 for Cd, 1.86 for Be and −2.09 for S. A flat surface's strongest phonon polariton, at which the permittivity is −1, lies at 486 cm⁻¹."]}, "run_times": {"this_property": ["r²SCAN DFPT Γ-point phonons, permittivity and Born charges with their ground state (8 atoms, 5×5×5 k-mesh, further k-points of its own for the field's response): 24 s on 16 vCPUs (AMD EPYC)."]}}